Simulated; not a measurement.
{"material": "amorphous Si₅₅Zr₁₈Mg₁₆P₁₁ oxide", "family": "silicate glasses and oxynitrides", "design": {"base": "Si", "second": "Mg", "second_percent": 16, "third": "Zr", "third_percent": 18, "fourth": "P", "fourth_percent": 11, "nitrogen": 0}, "nominal_atomic_percent": {"Mg": 5.53, "O": 65.46, "P": 3.8, "Si": 19.0, "Zr": 6.22}, "method": "The learned potential PET-MAD-S 1.6 cooled 6 melts of about 100 atoms (starting temperature 3500 to 4100 K) at 78 to 90 K/ps, with its pressure corrected to DFT's, to 45% of their starting temperature, and then to 300 K in a few ps. r²SCAN+rVV10 then relaxed each glass's atoms and volume at 0 K. Springs kept the hot anions from pairing. So fast a quench leaves more disorder than a real glass has, and the composition may really crystallise or unmix. VASP then calculated the cells in r²SCAN+rVV10 at one k-point, without spin. A cell counts as relaxed if no force is over 0.15 eV/Å. A learned potential proposes how the ions follow a strain or a field, and directions in which it slides are pinned. That can leave one cell's modulus a fifth too high. The moduli are Voigt's averages, an upper bound. Neighbours are counted within 1.32 times the cation's usual distance to its three nearest anions, and their means are over the cations. The mean bond length averages each kind of bond's median. The formation energy is from the elements' crystals and molecules, whose runs had their own cutoff and k-meshes, with no correction. The electrons' responses are plain r²SCAN's. The spectrum is of independent electrons on a finer mesh, with the empty bands raised by HSE06's shift. Tauc's line is fitted where α is 30,000 to 200,000 per cm, and no gap is given where it ends well below the cells' lowest transitions. The index is at 633 nm, from ε∞ in a finite field, with that spectrum's dispersion.", "check_against_measurements": {"summary": "Against measurements on dense films and bulk glasses of oxides and oxynitrides, this method's mean error, and its root-mean-square error in a change, were: density 1% low and 5% (45 cases); Young's modulus 18% low and 21% (29 cases); index 1% high and 3% (34 cases); dielectric constant κ 3% low and 37% (76 cases); Tauc gap 13% low and 23% (31 cases, and 1 with no value). Over amorphous materials of all sorts, they were 1% high and 2% for 50 bond lengths, and 1% high and 13% for 53 coordination numbers. No formation energy or thermal conductivity was compared.", "properties": {"density": {"bar": "met", "least_change_taken_as_resolved": "12%"}, "Young's modulus": {"bar": "missed, with an error in a change of 21% (23% among films), against a bar of 11% and 64% for predicting no change", "least_change_taken_as_resolved": "26%"}, "refractive index": {"bar": "missed, with an error in a change of 4.1% among films, against a bar of 3.5% and 19% for predicting no change", "least_change_taken_as_resolved": "7%"}, "dielectric constant κ": {"bar": "missed, with an error in a change of 37% (45% among films), against a bar of 15% and 90% for predicting no change", "least_change_taken_as_resolved": "57%"}, "Tauc gap": {"bar": "missed, with an error in a change of 23%, against a bar of 9% and 39% for predicting no change", "least_change_taken_as_resolved": "26%"}, "mean bond length": {"bar": "missed, with an error in a change of 2.7% among films, against a bar of 2% and 22% for predicting no change", "least_change_taken_as_resolved": "4%"}, "mean coordination number": {"bar": "missed, with an error in a change of 13% (15% among films), against a bar of 10% and 69% for predicting no change", "least_change_taken_as_resolved": "17%"}}}, "density_g_per_cm3": {"mean": 2.953, "standard_error": 0.047, "cells": 6}, "youngs_modulus_gpa": {"mean": 80.1, "standard_error": 4.415, "cells": 6}, "refractive_index": {"mean": 1.626, "standard_error": 0.014, "cells": 4}, "static_dielectric_constant": {"mean": 6.508, "standard_error": 0.234, "cells": 4}, "tauc_gap_ev": {"mean": 5.925, "standard_error": 0.054, "cells": 4}, "mean_coordination": {"mean": 4.457, "standard_error": 0.04, "cells": 6}, "mean_bond_length_angstrom": {"mean": 1.794, "standard_error": 0.007, "cells": 6}, "formation_energy_ev_per_atom": {"mean": -2.998, "standard_error": 0.009, "cells": 6}, "reuss_lower_bound_on_youngs_modulus_gpa": 74.43, "neighbours": {"Mg": {"O": {"number": 4.636, "median_distance_angstrom": 2.026}}, "O": {"Mg": {"number": 0.387, "median_distance_angstrom": 2.026}, "P": {"number": 0.243, "median_distance_angstrom": 1.536}, "Si": {"number": 1.157, "median_distance_angstrom": 1.624}, "Zr": {"number": 0.559, "median_distance_angstrom": 2.098}}, "P": {"O": {"number": 4.0, "median_distance_angstrom": 1.536}}, "Si": {"O": {"number": 4.009, "median_distance_angstrom": 1.624}}, "Zr": {"O": {"number": 5.973, "median_distance_angstrom": 2.098}}}, "spectrum": {"note": "Near and below the gap it includes the defect states that so fast a quench leaves.", "photon_energy_ev": [4.9, 5.4, 5.9, 6.4, 6.9, 7.4, 7.9, 8.4, 8.9], "epsilon_2": [0.001, 0.005, 0.038, 0.156, 0.586, 1.217, 1.408, 1.456, 1.436]}, "notes_on_the_results": {"remarks": ["HSE06's highest filled and lowest empty levels at Γ, which may be a defect's, lie 5.97, 5.17, 4.90, 5.72 eV apart in the cells. It puts the six levels on each side of the gap 1.22 eV further apart, on average, than r²SCAN does.", "Tauc's line is fitted to the cells' mean r²SCAN spectrum of independent electrons, raised by that much, where α is 30,000 to 200,000 cm⁻¹. α first reaches 10,000 cm⁻¹ at 6.00 eV and 100,000 cm⁻¹ at 6.90 eV.", "The cells' own indices are 1.618, 1.597, 1.623, 1.665, and those cells' mean density is 2.935 g/cm³."]}, "run_times": ["melt and quench on the learned potential PET-MAD-S 1.6 (with VASP's single points, to correct its pressure), 6 runs (99 to 102 atoms): 4,277 to 4,791 s each on 4 vCPUs (Intel Xeon).", "r²SCAN+rVV10 relaxation in VASP, 6 runs (99 to 102 atoms): 257 to 534 s each on 16 vCPUs (AMD EPYC, Intel Xeon).", "r²SCAN response to a field in VASP, 4 runs (99 to 102 atoms): 697 to 1,952 s each on 16 vCPUs (AMD EPYC, Intel Xeon).", "r²SCAN+rVV10 force constants in VASP, 4 runs (99 to 102 atoms): 611 to 860 s each on 16 vCPUs (AMD EPYC, Intel Xeon).", "r²SCAN+rVV10 elastic constants in VASP, 6 runs (99 to 102 atoms): 590 to 1,464 s each on 16 vCPUs (AMD EPYC, Intel Xeon).", "HSE06 levels in VASP, 4 runs (99 to 102 atoms): 129 to 218 s each on 16 vCPUs (AMD EPYC, Intel Xeon).", "r²SCAN optical spectrum in VASP, 4 runs (99 to 102 atoms): 716 to 835 s each on 16 vCPUs (AMD EPYC).", "r²SCAN response to a field in VASP (again, by damped steps, as the Born charges had missed their sum rule), 2 runs (99 to 101 atoms): 1,461 to 3,185 s each on 16 vCPUs (AMD EPYC, Intel Xeon)."]}